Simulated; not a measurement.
{"formula": "InVBr3", "space_group": "Pnma", "property": "effective masses", "method": {"name": "r²SCAN+U+rVV10 without spin–orbit coupling or phonons, as the bare bands' conductivity masses, averaged over each edge's carriers at 300 K", "program": "The DFT code and BoltzTraP2 26.3.1", "known_error": "We have no test on magnets, whose masses depend strongly on the functional and the U."}, "notes": ["A carrier's mass is the harmonic mean over directions.", "The distance to the next band is the least at one k-point, among the states within 0.1 eV of the edge.", "Spin–orbit coupling on its heavy atoms can change the masses markedly.", "The moments are held in their order, which a real crystal may have lost at 300 K. Another order, even of nearly the same energy, can halve or double a heavy mass.", "These masses can depend strongly on the U, and with the same U two codes differed by a quarter in one of our tests. Real carriers in such a crystal may hop as small polarons, which are left out.", "Coordinates of k are in the reciprocal axes of the conventional cell.", "The remaining notes are on the crystal's structure and ground state.", "In our tests on five chlorides and bromides, the gap in r²SCAN with a U was up to 1.5 eV too narrow.", "r²SCAN+U+rVV10 can choose the wrong magnetic order, or give one to a crystal that really has none."], "structure": {"cell": {"a": 9.201, "b": 3.915, "c": 15.305}, "sites": [["In", "4c", 0.0411, 0.25, 0.1734], ["V", "4c", 0.3445, 0.25, 0.9464], ["Br", "4c", 0.2221, 0.25, 0.792], ["Br", "4c", 0.327, 0.25, 0.5], ["Br", "4c", 0.4744, 0.25, 0.1027]], "relaxed_in": "r²SCAN+U+rVV10 (U = 1 eV on V)", "starting_structure": "a guess, made by putting other elements into another crystal's structure, and relaxing or resizing it with learned potentials"}, "values": {"electron_mass_mₑ": 0.53, "electron_masses_by_direction_mₑ": {"along b": 0.28, "along a": 0.5, "along c": 21}, "electron_density_of_states_mass_mₑ": 1.4, "effective_density_of_conduction_states_at_300_K_per_cm3": 4e+19, "conduction_bottom_at": "zone-boundary point k = (0, 0.5, 0)", "distance_to_the_next_conduction_band_of_its_spin_eV": 0.0, "hole_mass_mₑ": 1.8, "hole_masses_by_direction_mₑ": {"along a": 1.2, "along b": 1.9, "along c": 3.1}, "hole_density_of_states_mass_mₑ": 1.8, "effective_density_of_valence_states_at_300_K_per_cm3": 6.1e+19, "valence_top_at": "Γ", "distance_to_the_next_valence_band_of_its_spin_eV": 0.0}, "ground_state": {"method": "r²SCAN+U+rVV10", "program": "dft", "energy_above_hull_meV_per_atom": 8, "magnetic_order": "antiferromagnetic"}, "notes_on_the_results": {"notes": ["Two bands of one spin meet at the conduction bottom, to within 5 meV."]}, "run_times": {"this_property": ["r²SCAN+U+rVV10 single point with band energies, 7 runs (20 atoms, 72 k-points, spin-polarised): from 32 s (bands at 1 k-point) to 5.3 min (bands at 320 k-points) on 16 vCPUs (Intel Xeon), summing to 21 min.", "BoltzTraP2, band interpolation and Boltzmann transport (20 atoms, 12 bands, 572 irreducible k-points): 13 s on 4 vCPUs (AMD EPYC).", "Together these used 5.5 vCPU-hours."]}}